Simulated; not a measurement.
{"series": "The La adatom on Al2La (C15)", "what_changes": "the face", "about": "These values are gathered from the members' own records, and the series may have further members that aren't given here. A pair of members is compared in the methods that have both. The methods disagree on it if two put it in opposite orders, each by more than any stated margin, and it's otherwise too close to tell if one is within that margin. Signs are counted likewise. A percentage is null where the mean size is within the margin. Agreement between methods doesn't show that they're right.", "quantities": [{"quantity": "its migration barrier in the easiest direction, in eV", "methods_and_checks": ["Plane-wave DFT, on the structures of each member's meta-GGA, which began from a learned potential's search. PBEsol and RPBE are single points. A migration barrier is the highest saddle of the lowest route found on which the defect advances without end, over the lowest form that has the same atoms, which needn't lie on that route. The faces are bare and relaxed, and are ideal cuts unless a note says otherwise. A plane's energy here is the mean of an ideal cut's two sides, so a single face of another plane can be lower. This method missed its lab check. The main method differed from 11 measured barriers of a metal's own adatom, on faces of Al, Cu, Ir, Rh and W, by 22% on average (9 too high), and gave no value for 1 more. Our limit for passing is 20%. Vacancies, formation energies and compounds' faces are unchecked."], "members": [{"member": "(100)"}, {"member": "(111)"}, {"member": "(111), in a rearranged cut"}, {"member": "(331)", "note": "Its cell has 102 sites. In r²SCAN the La adatom on (331) rests at 0 K as La on Al's site and Al adatom, which is 0.01 eV lower, and its barrier counts from there. The search found other magnetic states, lower by up to 0.17 eV in r²SCAN and 0.10 eV in RPBE. Their energies are used, but their structures weren't relaxed again. r²SCAN tends to overstate metals' magnetism. In r²SCAN the Al adatom on (331) forms for under 0.15 eV, so in equilibrium this face wouldn't stay as it was cut.", "r²SCAN": 0.86, "PBEsol": 0.88, "RPBE": 0.75}]}, {"quantity": "its activation energy in the easiest direction, with its effective formation from the bulk at the exact composition, in eV", "methods_and_checks": ["Plane-wave DFT, on the structures of each member's meta-GGA, which began from a learned potential's search. PBEsol and RPBE are single points. A migration barrier is the highest saddle of the lowest route found on which the defect advances without end, over the lowest form that has the same atoms, which needn't lie on that route. The faces are bare and relaxed, and are ideal cuts unless a note says otherwise. A plane's energy here is the mean of an ideal cut's two sides, so a single face of another plane can be lower. This method missed its lab check. The main method differed from 11 measured barriers of a metal's own adatom, on faces of Al, Cu, Ir, Rh and W, by 22% on average (9 too high), and gave no value for 1 more. Our limit for passing is 20%. Vacancies, formation energies and compounds' faces are unchecked."], "members": [{"member": "(100)"}, {"member": "(111)"}, {"member": "(111), in a rearranged cut"}, {"member": "(331)", "note": "Its cell has 102 sites. In r²SCAN the La adatom on (331) rests at 0 K as La on Al's site and Al adatom, which is 0.01 eV lower, and its barrier counts from there. The search found other magnetic states, lower by up to 0.17 eV in r²SCAN and 0.10 eV in RPBE. Their energies are used, but their structures weren't relaxed again. r²SCAN tends to overstate metals' magnetism. In r²SCAN the Al adatom on (331) forms for under 0.15 eV, so in equilibrium this face wouldn't stay as it was cut.", "r²SCAN": 1.13, "PBEsol": 1.07}]}]}